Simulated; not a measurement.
{"formula": "Cs3LaU2Se9", "space_group": "P-3m1", "property": "electric field gradients and quadrupole couplings", "method": {"name": "r²SCAN+rVV10", "program": "dft", "known_error": "In our tests on 74 crystals, 83 quadrupole couplings of various elements lay typically 10% from the measured ones, and within 25% four times in five, though small ones can be far off."}, "notes": ["The gradients are for atoms at rest. Vzz is the tensor's principal value of largest size. A coupling is the size of eQVzz/h, for the isotope's tabulated quadrupole moment Q (Stone, IAEA, INDC(NDS)-0833, 2021). A site's number counts its element's sites in the structure's order.", "Spin–orbit coupling is left out, which can move the gradients at and beside U. In our tests it moved some heavy elements' by next to nothing, and Bi's in Bi₂Se₃ by over half.", "The remaining notes are on the crystal's structure and ground state.", "The ground state's two gaps alone don't show whether spin–orbit coupling has inverted the bands.", "With spin–orbit coupling a gap in r²SCAN+rVV10 is usually too narrow, unless the bands are inverted, so it needn't be nearer the real one than the gap without."], "caution": "The crystal's structure or ground state is in some doubt; see the notes after the results.", "values": {"sites": {"Cs1": {"Vzz_1e21_V_per_m2": -0.24, "asymmetry": 0.0, "isotope": "133Cs", "quadrupole_coupling_size_MHz": 0.02, "highest_NQR_line_MHz": 0.004}, "Cs2": {"Vzz_1e21_V_per_m2": 0.32, "asymmetry": 0.0, "isotope": "133Cs", "quadrupole_coupling_size_MHz": 0.026, "highest_NQR_line_MHz": 0.006}, "La": {"Vzz_1e21_V_per_m2": -1.7, "asymmetry": 0.0, "Vzz_axis": "along c", "isotope": "139La", "quadrupole_coupling_size_MHz": 8.47, "highest_NQR_line_MHz": 1.81}, "U": {"Vzz_1e21_V_per_m2": null}, "Se1": {"Vzz_1e21_V_per_m2": 1.97, "asymmetry": 0.32}, "Se2": {"Vzz_1e21_V_per_m2": -3.75, "asymmetry": 0.04}}}, "structure": {"cell": {"a": 7.793, "c": 9.609}, "sites": [["Cs", "1a", 0, 0, 0], ["Cs", "2d", "1/3", "2/3", 0.3364], ["La", "1b", 0, 0, 0.5], ["U", "2d", "1/3", "2/3", 0.8391], ["Se", "3e", 0.5, 0, 0], ["Se", "6i", 0.1744, 0.8256, 0.6823]], "relaxed_in": "r²SCAN+rVV10", "starting_structure": "a calculated one from the Alexandria database"}, "ground_state": {"method": "r²SCAN+rVV10", "program": "dft", "energy_above_hull_meV_per_atom": 84, "magnetic_order": "none"}, "notes_on_the_results": {"notes": ["In 10²¹ V/m², Vzz comes out as +2.48 (asymmetry 0.00) at U. That isn't given as a value, since the f shell may be partly filled, and this calculation can't be relied on for which of its orbitals are filled.", "The remaining notes are on the crystal's structure and ground state.", "In r²SCAN+rVV10, a gap as narrow as this crystal's is often half the real one, or less."]}, "run_times": {"this_property": ["r²SCAN+rVV10 single point with electric field gradients (15 atoms, 100 k-points): 84 s on 4 vCPUs (Intel Xeon)."]}}